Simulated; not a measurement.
{"formula": "In2O3", "space_group": "Ia-3", "property": "a calculation that gave no result", "of": {"calculation": "a search for hops in a learned potential", "settings": {"ion": "In", "by": "interstitial"}}, "method": {"name": "a search for hops in a learned potential, for the crystal as relaxed in r²SCAN", "program": "UPET 0.3.1, and the DFT code"}, "notes": ["The remaining notes are on the crystal's structure and ground state.", "The gap of an oxide of Zn, Cd, In or tetravalent Sn in r²SCAN is often half the real one."], "caution": "Some of these results are doubtful; see the notes after them.", "structure": {"cell": {"a": 10.158}, "sites": [["In", "8a", 0, 0, 0], ["In", "24d", 0.2839, 0, 0.25], ["O", "48e", 0.0954, 0.1402, 0.6321]], "relaxed_in": "r²SCAN", "starting_structure": "a measured one from the Crystallography Open Database"}, "ground_state": {"method": "r²SCAN", "program": "dft", "energy_above_hull_meV_per_atom": 0, "magnetic_order": "none"}, "notes_on_the_results": {"notes": ["No barrier is given for interstitial In, since the search in the learned potential failed to reach the saddle of a hop that may decide the barrier, and a second search, in PET-OMat, gave no sound path either. So DFT had no sound path to calculate. The search ran in the learned potential PET-MAD, in a supercell of 80 atoms that repeats every 10.2 Å, with the crystal's lattice held. The interstitial and its saddles were then relaxed again in a cell of 320 atoms (17.6 Å), whose energies are given. The potential has no notion of charge. The interstitial can rest in several forms. Form A is at (0.11, 0.11, 0.11), with 6 O at 2.15 to 2.30 Å and 4 In at 2.78 Å. Form B, which is 0.84 eV higher, is at (0.25, 0.25, 0.25), with 6 O at 2.17 Å and 6 In at 2.83 Å. Energies are counted from the interstitial's lowest form. The interstitial's lowest hops are one from form A to form A, in which 2 atoms move together, by 2.00 and 2.00 Å, with its saddle at 0.06 eV; one from form A to form B, in which 2 atoms move together, by 4.40 and 2.00 Å, at 1.51 eV; one from form A to form B, in which 2 atoms move together, by 3.80 and 2.57 Å, at 1.56 eV; one from form A to form B, of 2.39 Å along ⟨111⟩, at 1.57 eV (1.31 in the smaller cell); one from form A to form A, in which 2 atoms move together, by 3.80 and 2.50 Å, at 1.57 eV. Of 19 candidate hops, 7 were followed to a saddle. As the potential relaxes them, without DFT, the hops that it followed to a saddle cross the crystal in all three directions at 1.51 eV, which is at best an upper limit. That figure doesn't count as a value. Halfway along, and roughly relaxed by the potential in the smaller cell, one hop whose saddle wasn't reached lies at 0.17 eV. The search broke down there, so that is no result. Its band had its highest image at 41.37 eV when given up, which is no result either. The search was then repeated with PET-OMat as the potential. As the potential relaxes them, without DFT, the hops that it followed to a saddle cross the crystal in all three directions at 1.49 eV, which is at best an upper limit. That figure doesn't count as a value. Halfway along, and roughly relaxed by the potential in the smaller cell, one hop whose saddle wasn't reached lies at 0.43 eV. The search broke down there, so that is no result. Its band had its highest image at 17.96 eV when given up, which is no result either. Every barrier, place, length and energy here, but the perfect crystal's, comes from structures that the learned potential relaxed and DFT didn't. Fixed settings of the search for hops, unless a run says otherwise: BFGS relaxes the defect's forms to 0.015 eV/Å or for 150 steps, whichever comes first. A band starts with 5 to 9 images between its ends, and has springs of 1 eV/Å² and the improved tangent. FIRE moves it to 0.3 eV/Å or for 25 steps, and then, with its top image climbing and looser limits for the others, to 0.04 eV/Å or for 80 steps. A band that passes a resting place is split there. A top image that hasn't settled is then moved on its own, by BFGS. A hop is given up if its ends relax to other places, if over 0.12 eV/Å is left on its top image, or if an atom jumps over 2.2 Å between images. In a larger cell BFGS relaxes each form and saddle to 0.01 eV/Å or for 110 steps, with a saddle kept from moving along its band. Any band still running 120 minutes into the search is stopped, and so is any relaxation at 180 minutes. Within one search, any second potential only recalculates the energies, with no atom moved, and its figures aren't given here.", "In hindsight, the atoms don't move in step in the hop whose moves are 4.40 and 2.00 Å, though they're said to move together. At the top of its path, at least one of them has under a third of the fastest one's pace, for the length of its move."]}, "run_times": {"this_calculation": ["The learned potential PET-MAD, relaxations and nudged elastic bands for an interstitial's hops (81 atoms, at least 7 paths, minima and saddles relaxed again with 321 atoms): 74 min on 16 vCPUs (AMD EPYC).", "The learned potential PET-OMat, relaxations and nudged elastic bands for an interstitial's hops (81 atoms, at least 3 paths, minima and saddles relaxed again with 321 atoms): 26 min on 16 vCPUs (AMD EPYC).", "Together these used 27 vCPU-hours."]}}